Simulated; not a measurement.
{"formula": "Tl2CdUS4", "space_group": "P2/m", "property": "effective masses", "method": {"name": "r²SCAN+rVV10 without spin–orbit coupling or phonons, as the bare bands' conductivity masses, averaged over each edge's carriers at 300 K", "program": "The DFT code and BoltzTraP2 26.3.1", "known_error": "We have no test on magnets or on f bands, whose masses depend strongly on the functional."}, "notes": ["A carrier's mass is the harmonic mean over directions.", "The distance to the next band is the least at one k-point, among the states within 0.1 eV of the edge.", "A density-of-states mass is that of one band with both spins which would hold as many carriers.", "The moments are held in their order, which a real crystal may have lost at 300 K. Another order, even of nearly the same energy, can halve or double a heavy mass.", "Values are capped at 50 mₑ. A heavier mass is only rough, and the interpolation's noise can make it far too light.", "In reality an actinide's 5f bands are much changed by spin–orbit coupling and by correlation, which are left out, so the figures for any edge that is made of them are only a rough guide.", "Coordinates of k are in the reciprocal axes of the conventional cell.", "The remaining notes are on the crystal's structure and ground state.", "A partly filled 5f shell has several states in r²SCAN, and a calculation can end in one that is up to 0.1 eV per atom above the lowest, with another gap and another ranking of the magnetic orders.", "The ground state's moments on uranium are the spins alone, without the orbital moments that spin–orbit coupling brings. The real moments on uranium, and their order, may be quite different, or they may vanish.", "r²SCAN puts the filled 5f levels of uranium too high and the empty ones too low, so the real gap may be much wider than r²SCAN's.", "The ground state's two gaps alone don't show whether spin–orbit coupling has inverted the bands.", "With spin–orbit coupling a gap in r²SCAN+rVV10 is usually too narrow, unless the bands are inverted, so it needn't be nearer the real one than the gap without.", "r²SCAN+rVV10 can choose the wrong magnetic order, or give one to a crystal that really has none."], "caution": "Some of these results are doubtful; see the notes after them.", "values": {"electron_mass_mₑ": 1.8, "electron_masses_by_direction_mₑ": {"at 4° from [10−1]": 0.85, "along b": 2.9, "at 5° from [101]": 8.7}, "electron_density_of_states_mass_mₑ": 1.7, "effective_density_of_conduction_states_at_300_K_per_cm3": 5.8e+19, "conduction_bottom_at": "zone-boundary point k = (0, 0.5, 0)", "distance_to_the_next_conduction_band_of_its_spin_eV": 0.02, "distance_to_the_conduction_bottom_of_the_other_spin_eV": 0.43, "hole_mass_mₑ": 2.0, "hole_masses_by_direction_mₑ": {"along b": 0.71, "at 4° from [101]": 14, "at 5° from [10−1]": "over 50"}, "hole_density_of_states_mass_mₑ": 3.4, "effective_density_of_valence_states_at_300_K_per_cm3": 1.6e+20, "valence_top_at": "zone-boundary point k = (0, 0, 0.5)", "distance_to_the_next_valence_band_of_its_spin_eV": 0.4, "distance_to_the_valence_top_of_the_other_spin_eV": 0.99}, "structure": {"cell": {"a": 6.688, "b": 4.034, "c": 7.866, "beta": 107.88}, "sites": [["Tl", "1a", 0, 0, 0], ["Tl", "1e", 0.5, 0.5, 0], ["Cd", "1f", 0, 0.5, 0.5], ["U", "1g", 0.5, 0, 0.5], ["S", "2m", 0.2374, 0, 0.6975], ["S", "2n", 0.2726, 0.5, 0.2949]], "relaxed_in": "r²SCAN+rVV10", "starting_structure": "a calculated one from the Alexandria database"}, "ground_state": {"method": "r²SCAN+rVV10", "program": "dft", "energy_above_hull_meV_per_atom": 25, "magnetic_order": "ferromagnetic", "kind_of_order_is_decided_in_this_method": false}, "notes_on_the_results": {"notes": ["Spin–orbit coupling, which is left out, takes much of r²SCAN+rVV10's gap, so the real masses may be far from these, and even several times lighter.", "Holes, whose edge lies at the zone-boundary point k = (0, 0, 0.5): 0.71 mₑ along b, 14.1 at 4° from [101] and 100 at 5° from [10−1], with a harmonic mean of 2.03. Their density-of-states mass, that of one band with both spins which would hold as many carriers as all their valleys do, is 3.39 mₑ. At the edge's own wavevector, the next band of its spin lies 0.46 eV lower. Among the states within 0.1 eV of the edge, that vertical distance falls to about 0.40 eV. The other spin's edge lies about 0.99 eV lower.", "HSE06 puts the conduction bottom at zone-boundary point k = (0.5, 0.5, −0.5), so the electrons' masses may differ from these.", "HSE06 puts the valence top at zone-boundary point k = (0, 0.5, 0), so the holes' masses may differ from these.", "The gap of these bands, 0.46 eV, is well under HSE06's, 2.05, so their edges may be other states than the real ones, or have other shapes.", "The remaining notes are on the crystal's structure and ground state.", "The magnetic order is undecided, since the states that were compared may fill their orbitals differently.", "The gap depends on the magnetic order: on the k-points of the final runs in r²SCAN+rVV10, an order with opposed spins at +16.0 meV per U has a gap about 0.4 eV wider than the given order's."]}, "run_times": {"this_property": ["r²SCAN+rVV10 single point with band energies, 5 runs (8 atoms, 240 k-points, spin-polarised): from 32 s (bands at 254 k-points) to 40 s (bands at 320 k-points) on 16 vCPUs (Intel Xeon), summing to 3.0 min.", "BoltzTraP2, band interpolation and Boltzmann transport (8 atoms, 6 bands, 585 irreducible k-points): 10 s on 4 vCPUs (AMD EPYC).", "Together these used 48 vCPU-minutes."]}}